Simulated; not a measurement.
{"formula": "La2YCo2B2N3", "space_group": "I4/mmm", "property": "magnetic ground state among collinear orders", "method": {"name": "r²SCAN", "program": "dft", "known_error": "On metals of V to Ni other than oxides and halides in our tests, it told rightly whether a magnet has a net moment or is an antiferromagnet in 82 of 96, made strong magnets' net moments 14% too large on average, and gave moments to 13 of 22 that have no magnetic order. Its competing phases and elements may have used any of our builds. Put on one zero, their energies agreed within 0.13 meV per atom in nine of ten, but about one magnetic run in fifty ended in another state."}, "notes": ["r²SCAN puts the magnetic metals Cr, Fe and Co too low in energy beside many of their compounds, so this crystal's energy above the hull may be too high."], "values": {"magnetic_order": "none", "kind_of_order_is_decided_in_this_method": true, "net_moment_μB_per_formula_unit": 0.0}, "structure": {"cell": {"a": 3.671, "c": 19.58}, "sites": [["La", "4e", 0, 0, 0.3708], ["Y", "2a", 0, 0, 0], ["Co", "4d", 0, 0.5, 0.25], ["B", "4e", 0, 0, 0.1983], ["N", "2b", 0, 0, 0.5], ["N", "4e", 0, 0, 0.1216]], "relaxed_in": "r²SCAN", "starting_structure": "a calculated one from the Open Quantum Materials Database"}, "ground_state": {"method": "r²SCAN", "program": "dft", "energy_above_hull_meV_per_atom": 52}, "notes_on_the_results": {"notes": ["No lower state came from starting with parallel or opposed spins."]}}